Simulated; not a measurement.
{"material": "Os(0001) on B-ended NbB₂(0001) (aluminium diboride structure)", "family": "metal films on borides", "design": {"metal": "Os(0001)", "substrate": "NbB2(0001):B"}, "interface": "Os(0001) on B-ended NbB₂(0001) (aluminium diboride structure)", "metal_structure": "hcp", "model": "A clean film on a clean face, at 0 K. It is strained to a common cell with at least six of its atoms to a layer, and never to a smaller one or a multiple of that, even where the two lattices match, so it usually meets the face at many different sites. The work of adhesion is the work to part them, or twice the metal's surface energy if that is less. The contact angle follows from it by the Young–Dupré equation.", "method": "r²SCAN+rVV10 with PAW at 450 eV, in the DFT code. The learned potential PET-MAD searched for the face's reconstruction and the film's placing, and DFT relaxed the lowest that it found, with the ceramic's lower half held and the film's outer layers rigid. There is no dipole correction. Each material's crystal and surface energy, and an insulator's band edges, were calculated once beforehand, and aren't among this design's timed runs.", "check_against_measurements": {"summary": "The work of adhesion was compared with published wetting, mostly read at second hand (Samsonov 1973, Passerone 2006 and 2007, and others). Nearly all is of liquid drops, whose works were divided by 0.78, the median ratio of the liquids' measured tensions to the calculated surface energies. On 18 pairs, changes were 1.21 J/m² off, against 1.36 for predicting none. All 18 were calculated to wet fully, though 13 were measured at over 90°, perhaps on oxidised faces. Each value is then twice the metal's surface energy, whatever the substrate. With one disputed pair, Cu on TiB₂, the method is no better than predicting no change. The height is unchecked. Those pairs are all on TiB₂, ZrB₂ and HfB₂, so the other borides are unchecked, as are films of Sb, Bi and compounds.", "properties": {"work of adhesion": {"bar": "missed, with an error in a change of 1.21 J/m² where at most 0.45 was allowed, and 55% of signs right where 80% were needed", "least_change_taken_as_resolved": "1.3 J/m²"}}}, "work_of_adhesion_J_per_m2": 4.75, "work_to_part_J_per_m2": 4.75, "work_to_part_before_sides_relax_J_per_m2": 5.35, "work_to_part_by_PET_MAD_J_per_m2": 3.69, "contact_angle_degrees": 72, "metal_surface_energy_J_per_m2": 3.64, "ceramic_surface_energy_mean_of_both_faces_J_per_m2": 3.32, "first_layer_above_highest_ceramic_atom_angstrom": 1.92, "first_layer_to_nearest_ceramic_atom": {"Os–B": {"least_angstrom": 2.16, "mean_angstrom": 2.24}, "Os–Nb": {"least_angstrom": 3.22, "mean_angstrom": 3.87}}, "area_angstrom2": 58.2, "film_principal_strains": [0.0012, 0.0012], "angle_as_laid_between_film_shortest_in_plane_bond_and_face_shortest_repeat_degrees": 19.1, "k_mesh": [4, 4, 1], "structure_relaxed_by_PET_MAD": {"cell_angstrom": [[-7.749, 2.684, 0.0], [-6.199, -5.369, 0.0], [0.0, 0.0, 27.7]], "elements": ["B", "B", "B", "B", "B", "B", "B", "B", "B", "B", "B", "B", "B", "B", "Nb", "Nb", "Nb", "Nb", "Nb", "Nb", "Nb", "B", "B", "B", "B", "B", "B", "B", "B", "B", "B", "B", "B", "B", "B", "Nb", "Nb", "Nb", "Nb", "Nb", "Nb", "Nb", "B", "B", "B", "B", "B", "B", "B", "B", "B", "B", "B", "B", "B", "B", "Nb", "Nb", "Nb", "Nb", "Nb", "Nb", "Nb", "Os", "Os", "Os", "Os", "Os", "Os", "Os", "Os", "Os", "Os", "Os", "Os", "Os", "Os", "Os", "Os", "Os", "Os", "Os", "Os", "Os", "Os", "Os", "Os", "Os", "Os", "Os", "Os", "Os", "Os", "Os", "Os", "Os", "Os", "Os", "Os"], "positions_angstrom": [[-4.615, 0.907, 13.709], [-9.328, -1.778, 13.731], [-7.749, -4.477, 13.564], [-6.201, -1.829, 13.707], [-12.37, -1.772, 13.735], [-3.095, -1.828, 13.738], [-7.779, 0.915, 13.711], [-9.258, -3.586, 13.763], [-7.778, -0.912, 13.702], [-6.224, -3.613, 13.76], [-4.623, -0.916, 13.702], [-10.849, -0.898, 13.565], [-1.565, -0.862, 13.756], [-6.196, 1.82, 13.701], [-10.859, -2.682, 12.001], [-9.296, -0.01, 12.001], [-7.739, -2.686, 12.001], [-6.199, 0.001, 12.031], [-4.644, -2.675, 11.999], [-3.104, 0.01, 12.002], [-6.207, -5.375, 12.003], [-4.656, 0.892, 10.337], [-9.299, -1.788, 10.337], [-7.75, -4.474, 10.33], [-6.2, -1.783, 10.337], [-12.4, -1.791, 10.337], [-3.102, -1.788, 10.337], [-7.745, 0.892, 10.338], [-9.301, -3.581, 10.336], [-7.744, -0.892, 10.338], [-6.201, -3.578, 10.336], [-4.656, -0.891, 10.337], [-10.85, -0.895, 10.329], [-1.549, -0.895, 10.337], [-6.201, 1.783, 10.338], [-10.849, -2.684, 8.665], [-9.299, -0.0, 8.665], [-7.749, -2.684, 8.665], [-6.199, -0.0, 8.665], [-4.65, -2.684, 8.665], [-3.1, -0.0, 8.665], [0.0, 0.0, 8.665], [-4.65, 0.895, 6.991], [-9.3, -1.79, 6.991], [-7.75, -4.474, 6.991], [-6.2, -1.79, 6.991], [-12.399, -1.79, 6.991], [-3.1, -1.79, 6.991], [-7.75, 0.895, 6.991], [-9.298, -3.579, 6.991], [-7.749, -0.894, 6.991], [-6.199, -3.579, 6.991], [-4.649, -0.894, 6.991], [-10.848, -0.894, 6.991], [-1.549, -0.894, 6.991], [-6.199, 1.79, 6.991], [-10.849, -2.684, 5.5], [-9.299, 0.0, 5.5], [-7.749, -2.684, 5.5], [-6.199, 0.0, 5.5], [-4.65, -2.684, 5.5], [-3.1, 0.0, 5.5], [-6.199, -5.369, 5.5], [-15.503, -1.791, 15.715], [-13.465, -0.001, 15.766], [-17.581, -3.635, 15.765], [-12.87, -2.671, 15.764], [-10.855, -0.899, 15.726], [-14.973, -4.453, 15.765], [-18.075, -0.926, 15.767], [-16.062, 0.926, 15.762], [-20.152, -2.689, 15.154], [-16.016, -3.276, 17.88], [-13.963, -1.492, 17.879], [-11.887, 0.297, 17.869], [-13.417, -4.199, 17.862], [-11.373, -2.39, 17.871], [-9.304, -0.6, 17.87], [-18.634, -2.398, 17.862], [-16.534, -0.609, 17.879], [-14.465, 1.22, 17.86], [-15.505, -1.793, 20.044], [-13.438, -0.004, 20.044], [-17.571, -3.583, 20.044], [-12.922, -2.688, 20.044], [-10.855, -0.898, 20.044], [-14.988, -4.478, 20.044], [-18.088, -0.898, 20.044], [-16.021, 0.891, 20.044], [-20.154, -2.688, 20.044], [-16.021, -3.285, 22.2], [-13.955, -1.495, 22.2], [-11.888, 0.295, 22.2], [-13.438, -4.179, 22.2], [-11.372, -2.39, 22.2], [-9.305, -0.6, 22.2], [-18.604, -2.39, 22.2], [-16.538, -0.6, 22.2], [-14.471, 1.19, 22.2]]}, "structure_relaxed_by_DFT": {"cell_angstrom": [[-7.749, 2.684, 0.0], [-6.199, -5.369, 0.0], [0.0, 0.0, 27.7]], "elements": ["B", "B", "B", "B", "B", "B", "B", "B", "B", "B", "B", "B", "B", "B", "Nb", "Nb", "Nb", "Nb", "Nb", "Nb", "Nb", "B", "B", "B", "B", "B", "B", "B", "B", "B", "B", "B", "B", "B", "B", "Nb", "Nb", "Nb", "Nb", "Nb", "Nb", "Nb", "B", "B", "B", "B", "B", "B", "B", "B", "B", "B", "B", "B", "B", "B", "Nb", "Nb", "Nb", "Nb", "Nb", "Nb", "Nb", "Os", "Os", "Os", "Os", "Os", "Os", "Os", "Os", "Os", "Os", "Os", "Os", "Os", "Os", "Os", "Os", "Os", "Os", "Os", "Os", "Os", "Os", "Os", "Os", "Os", "Os", "Os", "Os", "Os", "Os", "Os", "Os", "Os", "Os", "Os", "Os"], "positions_angstrom": [[-4.616, 0.904, 13.683], [-9.331, -1.785, 13.701], [-7.75, -4.474, 13.517], [-6.208, -1.824, 13.683], [-12.378, -1.762, 13.706], [-3.088, -1.821, 13.705], [-7.773, 0.92, 13.685], [-9.26, -3.58, 13.728], [-7.782, -0.899, 13.68], [-6.222, -3.613, 13.725], [-4.63, -0.922, 13.678], [-10.849, -0.895, 13.519], [-1.568, -0.859, 13.725], [-6.187, 1.82, 13.68], [-10.874, -2.69, 11.972], [-9.281, -0.018, 11.974], [-7.723, -2.679, 11.973], [-6.2, 0.001, 11.982], [-4.643, -2.661, 11.972], [-3.117, 0.02, 11.974], [-6.209, -5.393, 11.974], [-4.653, 0.889, 10.328], [-9.297, -1.784, 10.34], [-7.749, -4.474, 10.322], [-6.203, -1.783, 10.328], [-12.396, -1.793, 10.34], [-3.104, -1.79, 10.34], [-7.742, 0.895, 10.328], [-9.3, -3.583, 10.339], [-7.745, -0.888, 10.328], [-6.202, -3.577, 10.338], [-4.658, -0.894, 10.328], [-10.849, -0.895, 10.323], [-1.547, -0.894, 10.339], [-6.196, 1.782, 10.328], [-10.849, -2.684, 8.665], [-9.299, 0.0, 8.665], [-7.749, -2.684, 8.665], [-6.199, 0.0, 8.665], [-4.65, -2.684, 8.665], [-3.1, 0.0, 8.665], [0.0, 0.0, 8.665], [-4.65, 0.895, 6.991], [-9.3, -1.79, 6.991], [-7.75, -4.474, 6.991], [-6.2, -1.79, 6.991], [-12.399, -1.79, 6.991], [-3.1, -1.79, 6.991], [-7.75, 0.895, 6.991], [-9.298, -3.579, 6.991], [-7.749, -0.894, 6.991], [-6.199, -3.579, 6.991], [-4.649, -0.894, 6.991], [-10.848, -0.894, 6.991], [-1.549, -0.894, 6.991], [-6.199, 1.79, 6.991], [-10.849, -2.684, 5.5], [-9.299, 0.0, 5.5], [-7.749, -2.684, 5.5], [-6.199, 0.0, 5.5], [-4.65, -2.684, 5.5], [-3.1, 0.0, 5.5], [-6.199, -5.369, 5.5], [-15.504, -1.793, 15.675], [-13.471, -0.016, 15.713], [-17.567, -3.643, 15.709], [-12.868, -2.651, 15.707], [-10.855, -0.896, 15.696], [-14.984, -4.444, 15.713], [-18.06, -0.919, 15.714], [-16.079, 0.92, 15.708], [-20.152, -2.689, 15.2], [-16.019, -3.282, 17.826], [-13.958, -1.495, 17.827], [-11.891, 0.31, 17.83], [-13.426, -4.192, 17.809], [-11.383, -2.398, 17.83], [-9.292, -0.604, 17.831], [-18.621, -2.392, 17.811], [-16.537, -0.603, 17.827], [-14.466, 1.206, 17.81], [-15.505, -1.793, 19.948], [-13.438, -0.003, 19.948], [-17.571, -3.582, 19.948], [-12.922, -2.688, 19.948], [-10.855, -0.898, 19.948], [-14.988, -4.477, 19.948], [-18.088, -0.898, 19.948], [-16.022, 0.892, 19.948], [-20.154, -2.688, 19.948], [-16.022, -3.284, 22.104], [-13.955, -1.495, 22.104], [-11.889, 0.295, 22.104], [-13.438, -4.179, 22.104], [-11.372, -2.39, 22.104], [-9.306, -0.6, 22.104], [-18.605, -2.39, 22.104], [-16.538, -0.6, 22.104], [-14.472, 1.19, 22.104]]}, "run_times": ["search of a film's placings with PET-MAD (99 atoms): 59 s on 16 vCPUs (AMD EPYC).", "r²SCAN+rVV10 relaxation of a slab, 5 runs (36 to 99 atoms): 40 to 573 s each on 16 vCPUs (AMD EPYC, Intel Xeon)."]}